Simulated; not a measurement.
{"property": "XPS core-level shifts at a defect", "host": "4H-SiC", "formula": "SiC", "space_group": "P6_3mc", "defect": "B on a site of C next to P on a site of C", "symbol": "B_C–P_C(0)", "charge": 0, "series": ["Core-level shifts of B in 4H-SiC", "Core-level shifts of P in 4H-SiC", "Core-level shifts of the host's atoms around a guest on a site of C next to P on a site of C in 4H-SiC"], "method": "Every value is calculated by DFT, and not measured, in the plane-wave PAW program VASP 6.6.1. The cell has 160 sites, on a lattice from r²SCAN in our DFT code, with one mean-value k-point, a cutoff of 410 eV and the PAW files B_GW, C, P_GW and Si_GW. The start is the lowest state of this charge in an earlier search of many sites, shapes and spins, in r²SCAN and HSE06. Its relaxation is in the meta-GGA r²SCAN, as a closed shell. That state's bonds, charges and core levels are used to choose at most three atoms, within 5.5 Å of the defect. On that structure, r²SCAN, the screened hybrid HSE06 and the GGA PBEsol give each one's binding energy as the difference of two total energies (ΔSCF), without and with a whole core hole. Its electron leaves the cell, the valence electrons relax, and the atoms and the other core electrons are held. The hole has no spin, and there is no spin–orbit coupling. Such an energy holds a constant of the PAW file, so only its shift is given, from a reference in the same supercell. Our own code aligns each cell with the perfect one by its far atoms' core levels, and takes out the potential of a charged defect's images, as Kumagai and Oba's point charges (Phys. Rev. B 89, 195205) in the crystal's calculated static permittivity. Bader charges are from critic2, with the smooth valence density summed in the whole density's basins, so they can differ from all-electron ones. The warm-ups start from neutral atoms' density, which in a charged cell draws a harmless warning from VASP's mixer (BRMIX).", "definitions": "A positive shift is to a higher binding energy. It's that between two peaks of one sample, with one Fermi level, in the limit of few defects. A defect that moves the Fermi level also moves all the peaks together, which isn't counted. A charged defect's own potential is counted, with no screening by free carriers or by a nearby defect of the other sign. The initial-state part is from the Kohn–Sham core level in the ground state, and the screening part is the rest, which is negative where the electrons screen the hole better than at the reference. The final state is the one that an SCF with a closed shell reached, and there are no satellites, widths or intensities. Few atoms lie beside a dilute defect, so a shift doesn't show that its peak could be seen. A small v is a vacancy.", "lab_check": "This method missed its lab check, whose mark was a mean miss of 25%. On 36 shifts of a host's atom with one or two known bonds changed, r²SCAN's mean miss was 0.63 eV, or 56% of the measured shifts' mean size (59% in HSE06 and 52% in PBEsol). Of the 34 that were measured at 0.3 eV or more, it gave 33 the right sign and 1 almost no shift, but it gave the smaller shift of Si–H in silicon the wrong sign. All are lines of O, C, Si, Ge or As, so no metal's line was checked, and none was measured at a lone defect in a bulk crystal. They are of the same bond at a surface, at an interface or in a film, where its strain, screening and charge differ. Our shift was too large in 13 of the 14 where our defect was charged (mostly O–H), and too small in 15 of the 22 where it was neutral. On 6 shifts between two forms of a guest, mostly in heavily doped or implanted samples, r²SCAN's mean miss was 2.55 eV (89%), with every sign right. Most of that miss is from two shifts in SiO₂ between forms of opposite charge, which it made about 2.5 times too large.", "known_error": "In our tests in r²SCAN, a cell about twice as large moved 35 shifts at 16 charged defects by a mean 0.02 eV (1.5% of their mean size) and at most 0.08, and 12 shifts at 6 neutral ones by a mean 0.04 eV (6%) and at most 0.15, at a deep defect in silicon. A cutoff of 600 eV with harder PAW files for the light elements moved 20 shifts by a mean 0.01 eV (0.7%). Like atoms' core levels in the perfect cells differ by up to 0.04 eV, and mostly by under 0.01, so a shift of under 0.1 eV means little. Searching 61 defects again, with three times the random moves, found a lower state at 7 of their 183 stable charges (4%).", "notes": ["In our test on one pair of gas molecules, the frozen core of this PAW file for B made the B 1s shift 7% larger than all-electron ΔSCF's in PySCF.", "In our tests on a few gas molecules, the frozen core of this PAW file for P made P 2p shifts about 8% larger than all-electron ΔSCF's in PySCF.", "In our tests on a few gas molecules, the frozen core of this PAW file for Si made Si 2p shifts about 10% larger than all-electron ΔSCF's in PySCF with bonds to F or Cl, and about 20% with bonds to O."], "lines": [{"line": "B 1s", "atom": "B1", "which": "the defect's own B", "neighbours_in_r²SCAN": "4 Si at 1.89 to 1.91 Å", "Bader_charge_in_r²SCAN_e": -2.61, "against": "the line of B_Si(-1) in the same crystal", "shift_eV": {"r²SCAN": -3.47, "HSE06": -3.51, "PBEsol": -3.18}, "agreement_between_methods": "The three methods agree on the sign. They span 0.33 eV, or 10% of their mean size.", "parts_in_r²SCAN_eV": {"initial_state": -3.22, "screening": -0.25}, "alignment_and_images_included_in_r²SCAN_eV": 0.47, "reference_sites_in_r²SCAN": [{"neighbours": "4 C at 1.77 to 1.78 Å", "Bader_charge_e": 1.7}]}, {"line": "P 2p", "atom": "P2", "which": "the defect's own P", "neighbours_in_r²SCAN": "4 Si at 2.14 to 2.15 Å", "Bader_charge_in_r²SCAN_e": -2.02, "against": "the line of P_Si(+1) in the same crystal", "shift_eV": {"r²SCAN": -3.57, "HSE06": -3.63, "PBEsol": -3.35}, "agreement_between_methods": "The three methods agree on the sign. They span 0.28 eV, or 8% of their mean size.", "parts_in_r²SCAN_eV": {"initial_state": -3.48, "screening": -0.09}, "alignment_and_images_included_in_r²SCAN_eV": -0.28, "reference_sites_in_r²SCAN": [{"neighbours": "4 C at 1.82 Å", "Bader_charge_e": 2.33}]}, {"line": "Si 2p", "atom": "Si3", "which": "the Si whose bonds the defect changes most, or one of several such, which is on or near a site of its own, 1.9 Å from the nearest part of the defect", "neighbours_in_r²SCAN": "2 C at 1.86 to 1.87 Å, 1 B at 1.89 Å and 1 P at 2.15 Å", "Bader_charge_in_r²SCAN_e": 2.49, "against": "the line of Si on the same kind of site in the perfect crystal", "shift_eV": {"r²SCAN": -0.8, "HSE06": -0.78, "PBEsol": -0.73}, "shift_from_the_mean_line_of_all_its_sites_eV": {"r²SCAN": -0.81, "HSE06": -0.79, "PBEsol": -0.75}, "agreement_between_methods": "The three methods agree on the sign. They span 0.07 eV, or 9% of their mean size.", "parts_in_r²SCAN_eV": {"initial_state": -0.65, "screening": -0.15}, "alignment_and_images_included_in_r²SCAN_eV": 0.05, "reference_sites_in_r²SCAN": [{"is_this_atom's": true, "share": 0.5, "neighbours": "4 C at 1.88 to 1.89 Å", "Bader_charge_e": 2.74, "shift_from_the_mean_eV": -0.02}, {"share": 0.5, "neighbours": "4 C at 1.89 to 1.90 Å", "Bader_charge_e": 2.73, "shift_from_the_mean_eV": 0.02}]}], "structure_in_r²SCAN": {"shape": "One B lies on a 4-fold site of C, with 4 Si at 1.89 to 1.91 Å. One P lies on a 4-fold site of C, with 4 Si at 2.14 to 2.15 Å. Those two atoms are 3.13 Å apart. The site of C that holds B is of kind 2 of 2, which has 4 Si at 1.89 Å in the perfect crystal. The site of C that holds P is of kind 1 of 2, which has 4 Si at 1.88 to 1.90 Å in the perfect crystal.", "largest_force_eV_per_Å": 0.02, "triplet_above_the_closed_shell_at_this_structure_and_k_point_eV": 2.74, "nearest_and_most_shifted_atoms": {"columns": "atom, x, y and z (Å from the defect's middle), Bader charge (e), and initial-state shift (eV; B 1s, C 1s, P 2p and Si 2p) from its own site in the perfect crystal, or for one of the defect's own atoms from its reference", "rows": ["B1 0.001 0.890 1.287 -2.61 -3.22", "P2 -0.001 -0.890 -1.287 -2.02 -3.48", "Si3 0.002 1.137 -0.585 +2.49 -0.65", "Si4 -0.001 2.694 1.902 +2.57 -0.73", "Si5 1.572 -0.018 1.886 +2.56 -0.69", "Si6 -1.572 -0.020 1.882 +2.56 -0.67", "Si7 1.742 -1.900 -0.555 +2.68 +0.07", "Si8 -1.744 -1.906 -0.559 +2.68 +0.08", "Si9 0.001 -0.907 -3.432 +2.66 +0.07", "Si10 0.000 0.878 4.367 +2.73 -0.07", "C11 -1.557 -0.024 3.785 -2.73 -0.18", "C12 1.559 -0.021 3.789 -2.73 -0.19", "C13 -0.003 2.681 3.800 -2.74 -0.23", "C14 -1.552 3.570 1.241 -2.74 -0.17", "C15 1.553 3.573 1.239 -2.74 -0.17", "C16 3.112 0.875 1.242 -2.74 -0.14", "C17 -1.566 -3.608 -1.278 -2.73 +0.18"]}, "references": {"B_Si(-1)": "One B lies on a 4-fold site of Si, with 4 C at 1.77 to 1.78 Å. The site of Si that holds B is of kind 2 of 2, which has 4 C at 1.89 to 1.90 Å in the perfect crystal.", "P_Si(+1)": "One P lies on a 4-fold site of Si, with 4 C at 1.82 Å. The site of Si that holds P is of kind 1 of 2, which has 4 C at 1.88 to 1.89 Å in the perfect crystal."}, "primitive_cell_Å": ["3.0779 0.0000 0.0000", "-1.5390 2.6655 0.0000", "0.0000 0.0000 10.0772"], "supercell_matrix": [[0, 4, 0], [2, -1, -1], [-5, -2, 0]], "nearest_image_Å": 12.3}, "run_times": ["r²SCAN relaxation in VASP, with core levels and a triplet's single point, 3 runs (160 atoms): 224 to 295 s each on 16 vCPUs (AMD EPYC, Intel Xeon).", "r²SCAN relaxation of the perfect cell in VASP, with core levels and Bader charges (160 atoms): 369 s on 16 vCPUs (AMD EPYC).", "r²SCAN single point in VASP, and its Bader charges in critic2, 4 runs (160 atoms): 228 to 361 s each on 16 vCPUs (AMD EPYC).", "r²SCAN single points without a core hole and with each, in VASP, from a semilocal warm-up, 5 runs (160 atoms): 296 to 752 s each on 16 vCPUs (AMD EPYC, Intel Xeon).", "HSE06 single point without a core hole, in VASP, from a semilocal warm-up, 4 runs (160 atoms): 400 to 651 s each on 16 vCPUs (AMD EPYC).", "HSE06 single point with a core hole, in VASP, from a semilocal warm-up, 9 runs (160 atoms): 376 to 755 s each on 16 vCPUs (AMD EPYC).", "PBEsol single points without a core hole and with each, in VASP, from a semilocal warm-up, 5 runs (160 atoms): 174 to 411 s each on 16 vCPUs (AMD EPYC).", "PBEsol single point without a core hole, in VASP, from a semilocal warm-up (160 atoms): 72 s on 16 vCPUs (AMD EPYC)."]}